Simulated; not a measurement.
{"formula": "MgZnSeS", "space_group": "P3m1", "property": "point defect", "of": {"defect": "Se vacancy"}, "method": {"name": "HSE06 supercell at one k-point, with the atoms held where r²SCAN left them after a search in PBEsol, and corrected for its size", "program": "VASP 6.6.1, with our DFT code for the band gap and the permittivities, and pydefect 0.10.1 for the correction", "known_error": "Seven anion vacancies' levels were 0.5 eV from measured ones on average."}, "notes": ["Charges from +2 to 0 were calculated, in a supercell of 48 atoms whose images lie 10.4 Å apart. There, at one mean-value k-point, away from Γ, VASP relaxed seven defect structures with PBEsol, and then, with r²SCAN, the best at each charge that the defect held. A relaxation stops, often at its first step in the second functional, once it is predicted to gain under 4 meV more in the first or 8 meV in the second, and that gain is counted. One that runs out of steps may have up to 50 meV left. The size correction (after Kumagai and Oba) uses a static permittivity of 7.8 to 8.2 by axis.", "The remaining notes are on the crystal's structure and ground state.", "The gap in r²SCAN is typically 20 to 30% too narrow, by our tests."], "caution": "Some of these results are doubtful; see the notes after them.", "values": {"host_band_gap_eV": 2.86, "stable_charges": [2, 1, 0], "further_charges_may_be_stable": true, "transition_levels": [{"charges": "+2/+1", "above_valence_band_eV": 1.51, "below_conduction_band_eV": 1.35}, {"charges": "+1/0", "above_valence_band_eV": 1.62, "below_conduction_band_eV": 1.24}]}, "structure": {"cell": {"a": 3.995, "c": 6.586}, "sites": [["Mg", "1a", 0, 0, 0], ["Zn", "1b", "1/3", "2/3", 0.4793], ["Se", "1b", "1/3", "2/3", 0.8512], ["S", "1a", 0, 0, 0.3727]], "relaxed_in": "r²SCAN", "starting_structure": "a calculated one from the Open Quantum Materials Database"}, "ground_state": {"method": "r²SCAN", "program": "our DFT code", "energy_above_hull_meV_per_atom": 86, "magnetic_order": "none"}, "notes_on_the_results": {"notes": ["VASP then ran HSE06 on three of the defect's structures and on the perfect cell, with the atoms held. Those are the states that were stable in r²SCAN or might become so, and the hybrid hasn't tested any other charge. The valence-band top is the perfect cell's highest level, moved by r²SCAN's step from its k-point to the true top, and the gap of 2.9 eV is HSE06's by our DFT code.", "As the Fermi level rises through the gap, the defect's charge goes from +2 to +1, then 0. (+2/+1) lies 1.51 eV above the valence-band top and 1.35 eV below the conduction-band bottom. (+1/0) lies 1.62 eV above the valence-band top and 1.24 eV below the conduction-band bottom. No negative state was found to be stable in the gap.", "Counting from the valence-band top, the study from r²SCAN's energies, in the same gap, has (+2/+1) at 1.42 eV; (+1/0) at 1.68 eV.", "At a charge of +2, its nearest Zn (at first 2.45 Å away) moves about 0.7 Å outwards, and its 3 nearest Mg (at first 2.51 Å away) move about 0.45 Å outwards. At a charge of +1, with one unpaired electron and 63% of the atoms' spin on three Mg, three S and one Se, its nearest Zn (at first 2.45 Å away) moves about 0.65 Å outwards, and its 3 nearest Mg (at first 2.51 Å away) move about 0.15 Å inwards. At a charge of 0, its nearest Zn (at first 2.45 Å away) moves about 0.5 Å outwards, and its 3 nearest Mg (at first 2.51 Å away) move about 0.45 Å inwards.", "No run was made at a negative charge, since the search stops where PBEsol shows no level of the defect's own for more electrons, so such a state isn't ruled out.", "The charge +1 is stable by only 0.06 eV, which is within this method's error, so it may not be stable at all. HSE06 often makes so wide a gap too narrow, by a few tenths of an eV or, in the widest, by over 2 eV, so levels may lie further from one edge or both than is given, and one just inside the true gap may be missed."]}, "run_times": {"this_property": ["Our DFT code, r²SCAN single point (4 atoms, 144 k-points): 6 s on 4 vCPUs (AMD EPYC).", "Our DFT code, HSE06 single point (4 atoms, 144 k-points): 11 s on 16 vCPUs (AMD EPYC).", "Our DFT code, r²SCAN single point with band energies (4 atoms, 243 k-points, bands at 4 k-points): 6 s on 4 vCPUs (AMD EPYC).", "Our DFT code, r²SCAN DFPT Γ-point phonons, permittivity and Born charges with their ground state (4 atoms, 196 k-points, further k-points of its own for the field's response): 20 s on 4 vCPUs (AMD EPYC).", "pydefect, finite-size charge corrections, 8 runs: 2 to 3 s each on 4 vCPUs (AMD EPYC), summing to 18 s.", "Its runs, timed or not, include those on the perfect crystal, and the semilocal search for the defect's structures."]}}